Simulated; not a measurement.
{"formula": "Ti2GeSi", "space_group": "P2_1/m", "property": "surface energy and work function", "of": {"face": "(1 0 0)", "termination": "TiSi, with Ge at 1.00 Å beneath it as cut"}, "method": {"name": "r²SCAN on a slab", "program": "dft", "known_error": "In our r²SCAN tests, work functions were 0.2 eV too low on average and up to 0.7 (37 faces of 16 crystals), and five elements' mean surface energies within 21% of measurement; compounds' are untested."}, "notes": ["The surface stress is rough: in our test on one face of a metal, it went from 0.8 to 1.9 N/m with the mesh and the thickness.", "The cut breaks 24.6 Ti–Ti (3.30 to 3.38 Å), 16.4 Ti–Si (2.73 to 2.74 Å), 8.2 Si–Si (2.40 Å) and 8.2 Ti–Ge (2.56 Å) bonds per nm², for the two new faces together.", "The slab is bare and stoichiometric. A learned potential (PET-OMat) chose its cut and starting positions, from which r²SCAN relaxed it. A reconstruction may have been missed, and no other thickness was tried."], "values": {"surface_energy_J_per_m2": 1.68, "work_function_eV": 4.12, "tensile_surface_stress_averaged_over_directions_N_per_m": 1.5, "outer_atoms_move_out_from_slab_middle_A": {"Si": -0.04, "Ti": -0.17}}, "structure": {"cell": {"a": 5.04, "b": 3.675, "c": 6.623, "beta": 90.23}, "sites": [["Ti", "2e", 0.126, 0.25, 0.1672], ["Ti", "2e", 0.3637, 0.25, 0.6872], ["Ge", "2e", 0.8379, 0.25, 0.5505], ["Si", "2e", 0.6421, 0.25, 0.043]], "relaxed_in": "r²SCAN", "starting_structure": "an ordered model of a disordered alloy, made by putting other elements into a structure from the Materials Project or the Crystallography Open Database and relaxing it with the learned potential PET-OMat", "slab": {"atoms": 24, "thickness_A": 15.1, "surface_cell": {"a": 3.68, "b": 6.62, "gamma": 90.0}}}, "ground_state": {"method": "r²SCAN", "program": "dft", "energy_above_hull_meV_per_atom": 15, "magnetic_order": "none"}, "notes_on_the_results": {"notes": ["Another cut of this face gives 1.64 J/m²."]}, "run_times": {"this_property": ["The learned potential PET-OMat, first guess at the structure, which DFT may not use (8 atoms): 8 s on 4 vCPUs (AMD EPYC).", "The learned potential PET-OMat, screening and relaxations of candidate slabs, 3 runs (at most 112 atoms): from 24 s (1 face) to 3.0 min (15 faces) on 16 vCPUs, summing to 3.8 min.", "r²SCAN relaxation in a fixed cell, 4 runs (cell with vacuum, 5 steps): from 15 s (16 atoms, 80 k-points) to 49 s (40 atoms, 32 k-points) on 16 vCPUs (AMD EPYC), summing to 1.9 min.", "r²SCAN single point, 7 runs: from 13 s (8 atoms, 1,650 k-points) to 52 s (40 atoms, 66 k-points, cell with vacuum) on 16 vCPUs, summing to 2.7 min.", "Together these used 2.3 vCPU-hours.", "These runs were for 4 cuts of its faces together."]}}